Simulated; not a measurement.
{"formula": "ZrSiO4", "space_group": "I4_1/amd", "property": "the elastic constants, and the bulk, shear and Young's moduli, in a hybrid", "method": {"name": "small strains in a hybrid, starting from the crystal as relaxed in r²SCANh", "program": "dft", "run_in": "r²SCANh", "as_run": ["The DFT code strained the relaxed crystal in r²SCANh. Its stresses are corrected for a coarse k-mesh by runs of r²SCAN."], "in_general": "The crystal is strained slightly along each independent direction, in the hybrid that relaxed it and its own magnetic order. Each cell's atoms are relaxed on a coarse k-mesh, and r²SCAN's change of stress on a fine one corrects for that, except in a magnetic or correlated insulator, or where a strain nearly closes r²SCAN's gap. The moduli are Hill's means at 0 K. The DFT code relaxes the crystal and each strained cell's atoms, and gives the stresses. Our own scripts combine them and fit the constants."}, "notes": ["The DFT code strained the relaxed crystal in r²SCANh. Its stresses are corrected for a coarse k-mesh by runs of r²SCAN."], "values": {"bulk_modulus_in_GPa": 233, "shear_modulus_in_GPa": 109, "Young's_modulus_in_GPa": 283}, "structure": {"origin_choice": 2, "cell": {"a": 6.608, "c": 5.975}, "sites": [["Zr", "4a", 0, 0.75, 0.125], ["Si", "4b", 0, 0.25, 0.375], ["O", "16h", 0, 0.066, 0.1959]], "relaxed_in": "r²SCANh", "starting_structure": "a measured one from the Crystallography Open Database"}, "notes_on_the_results": {"notes": ["Elastic constants in GPa (atoms relaxed under strains of about 1%, x along a and y in the plane of a and b): C₁₁ = 429, C₁₂ = 68.5, C₁₃ = 158, C₃₃ = 493, C₄₄ = 113, C₆₆ = 49.9.", "A polycrystal, by Hill's mean: bulk modulus 233 GPa, shear modulus 109 GPa, Young's modulus 283 GPa, Poisson's ratio 0.30.", "Held at the hybrid's lattice and not its own, and with its atoms relaxed, r²SCAN gives a bulk modulus of 234 GPa and a shear modulus of 108 GPa."]}, "run_times": {"this_calculation": ["r²SCAN relaxation in a fixed cell for the elastic constants, 3 runs (12 atoms, 144 k-points): from 24 s (4 steps) to 38 s (5 steps) on 4 vCPUs (Intel Xeon), summing to 95 s.", "r²SCAN relaxation in a fixed cell for the elastic constants, 2 runs (12 atoms, 144 k-points, 7 steps): 12 to 18 s each on 16 vCPUs (AMD EPYC).", "r²SCANh relaxation in a fixed cell for the elastic constants, 4 runs (12 atoms, 3×3×3 k-mesh): from 15 s (1 step) to 52 s (3 steps) on 16 vCPUs (AMD EPYC), summing to 2.4 min.", "r²SCAN single point for the elastic constants, 8 runs (12 atoms): from 2 s (3×3×3 k-mesh) to 8 s (144 k-points) on 4 vCPUs, summing to 33 s.", "Together these used 55 vCPU-minutes."]}}